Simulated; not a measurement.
{"material": "an amorphous solid of 57.5% SiO₂, 18.3% CaO, 9.9% MgO, 11.0% Na₂O, 3.3% Li₂O by moles", "nominal_atomic_percent": {"Ca": 6.72, "Li": 2.4, "Mg": 3.66, "Na": 8.09, "O": 57.96, "Si": 21.17}, "how_its_cells_were_made": "The learned potential PET-MAD-S 1.6 cooled 6 melts of about 100 atoms (starting temperature 3900 to 4200 K) at 110 to 120 K/ps, with its pressure corrected to DFT's, to 45% of their starting temperature, and then to 300 K in a few ps. VASP, in r²SCAN+rVV10 without spin, then relaxed each glass's atoms and volume at 0 K. Springs kept the hot anions from pairing. So fast a quench leaves more disorder than a real glass has, and the composition may really crystallise or unmix.", "cells": 6, "density": {"method": "The volume that VASP's r²SCAN+rVV10 gave after the learned potential's quench.", "known_error": "It was 4% from the measured density (root mean square) in 45 oxide glasses and dense films.", "g_per_cm3": 2.56}, "thermal_conductivity": {"method": "Calculated by the harmonic theory of Allen and Feldman, in r²SCAN+rVV10 without spin, by our plane-wave PAW DFT code. That relaxed each cell's atoms again at its volume, to 0.003 eV/Å, and found its force constants by perturbation theory, at 500 eV and Γ. They were interpolated to 4×4×4 wavevectors, with the long-ranged forces of the Born charges. A mode's diffusivity sums its couplings to the others by the heat flux, and we gave that sum's delta function a Gaussian's standard deviation of 1.2 to 1.3 meV, which is four spacings of the lower half of the modes. The modes have Bose–Einstein statistics, and the structure is frozen at every temperature. Anharmonicity, the long free paths of sound waves, any electrons' heat and a film's interfaces are left out.", "known_error": "It usually reads low, and it failed its check on films. For about 55 bulk oxide glasses at room temperature, it gave a median 0.8 of the measured value, and 0.65 to 1.1 for eight in ten. About a quarter of those were measured as diffusivities, which we multiplied by our own heat capacities. For 19 oxide and nitride films the median was 0.8 too, but that range was 0.5 to 1.6, and it predicted the changes between one laboratory's films no better than assuming none. In–Zn and In–Ga–Zn oxides read 0.45 to 0.75, and no oxide of Hf or Zr could be checked. Other temperatures are nearly unchecked, and the cold values can be much lower still, as Si₃N₄'s was at 100 K.", "numerical_tests": "In tests on three to fourteen oxide cells each, other k-points, a higher cutoff or HSE06 moved the value at 300 K by under 2%. Twice the atoms moved Al₂O₃'s by 2%, and SiO₂'s by −1 ± 8%. VASP's force constants, with our own sum, agreed within 3% in two cells.", "cautions": ["Some of these results are doubtful; see the notes after them."], "at_300_k_w_per_m_k": 0.831, "its_standard_error_over_the_cells": 0.02, "by_cell_at_300_k_w_per_m_k": {"1": 0.785, "2": 0.803, "3": 0.857, "4": 0.831, "5": 0.893, "6": 0.817}, "thermal_diffusivity_at_300_k_mm2_per_s": 0.405, "by_temperature_w_per_m_k": {"100 K": 0.453, "150 K": 0.609, "200 K": 0.711, "250 K": 0.781, "300 K": 0.831, "400 K": 0.898, "500 K": 0.938, "600 K": 0.965}, "notes_on_the_results": {"cautions": ["In cell 6, some interpolated modes away from Γ are imaginary, and are left out."]}}, "minimum_thermal_conductivity": {"method": "Cahill and Pohl's formula, for comparison, with the speeds of sound from Voigt's averages of VASP's r²SCAN+rVV10 elastic constants. For those a learned potential proposed how the ions follow a strain.", "known_error": "For about 75 oxides and nitrides, the value at 300 K was a median 1.0 times the measured one, and 0.7 to 1.6 for eight in ten. Such cells' Young's moduli average about a fifth under the measured ones, so the speeds are probably a tenth low.", "longitudinal_and_transverse_speeds_km_per_s": [5.58, 3.17], "at_300_k_w_per_m_k": 1.0, "at_high_temperature_w_per_m_k": 1.2}, "thermodynamics": {"method": "Our harmonic sums over the same r²SCAN+rVV10 modes of our DFT code, at constant volume.", "known_error": "They weren't checked against measurements. They leave out anharmonicity, expansion, the glass transition and the configurational entropy.", "heat_capacity_j_per_g_k": {"100 K": 0.325, "150 K": 0.491, "200 K": 0.62, "250 K": 0.722, "300 K": 0.803, "400 K": 0.919, "500 K": 0.995, "600 K": 1.05}, "vibrational_entropy_at_300_k_j_per_k_and_mole_of_atoms": 17.2, "zero_point_energy_mev_per_atom": 86.9}, "vibrations": {"method": "Our sums over the same harmonic r²SCAN+rVV10 modes and Allen–Feldman diffusivities of our DFT code, with the cells pooled. A participation ratio is 1 where all atoms share a mode's energy equally.", "known_error": "They weren't checked against measurements. In four cells of various glasses, VASP's wavenumbers agreed within about 5 cm⁻¹ (root mean square). So small a cell describes the lowest band poorly, and overstates a localised mode's participation ratio.", "columns": ["per cent of the modes", "their mean diffusivity in mm²/s", "per cent of the conductivity at 300 K", "their mean participation ratio at Γ", "per cent of the infrared intensity at Γ, by the Born charges of every cell"], "by_wavenumber_per_cm": {"0 to 100": [7.3, 0.759, 20.2, 0.34, 0.7], "100 to 200": [16.3, 0.543, 31.2, 0.38, 2.9], "200 to 300": [15.7, 0.429, 22.1, 0.41, 5.4], "300 to 400": [12.8, 0.298, 11.2, 0.41, 6.3], "400 to 500": [12.0, 0.267, 8.1, 0.4, 12.6], "500 to 600": [7.5, 0.205, 3.4, 0.33, 5.7], "600 to 700": [4.2, 0.143, 1.0, 0.22, 3.3], "700 to 800": [4.4, 0.119, 0.7, 0.18, 4.7], "800 to 900": [2.5, 0.054, 0.1, 0.09, 6.8], "900 to 1000": [6.2, 0.121, 0.6, 0.15, 22.6], "1000 to 1100": [8.1, 0.211, 1.0, 0.19, 22.7], "1100 to 1200": [2.8, 0.218, 0.3, 0.1, 6.2], "1200 to 1300": [0.1, 0.136, 0.0, 0.02, 0.1]}}, "dielectric_response": {"method": "Perturbation theory in r²SCAN+rVV10 by our DFT code, on a shifted 2×2×2 mesh, with the ions' part from the harmonic modes at Γ. One soft mode can dominate that part in a cell, so these are medians over every cell.", "known_error": "These weren't themselves checked against measurements. In 356 oxide cells both constants were a median 2% above those of a method in VASP, whose static constant erred by about 25% against measured oxides. That one was 1.6 to 1.8 times too high for five of nine films with much La or Zr, and only 0.4 to 0.6 of the four highest measured constants, those of Nb₂O₅, SrTa₂O₆, LaLuO₃ and a bismuth borate.", "electronic_dielectric_constant": 2.42, "static_dielectric_constant": 7.13, "mean_born_charges_e": {"Ca": 2.27, "Li": 1.03, "Mg": 1.97, "Na": 1.08, "O": -1.67, "Si": 2.99}}, "run_times": ["r²SCAN+rVV10 relaxation, perturbation theory with a field and Allen–Feldman sums in our DFT code, 6 runs (98 to 103 atoms): 438 to 641 s each on 16 vCPUs (AMD EPYC)."]}